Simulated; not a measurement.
{"formula": "Ga4Al5", "space_group": "Cmmm", "property": "Bader charges", "method": {"name": "r²SCAN, with Bader's analysis of the density", "program": "our DFT code", "known_error": "In our tests on over 100 crystals, our DFT code's and VASP's mean charges of an element differed by 0.01 e in the median, and by about 0.3 e at most, in perchlorates, where our DFT code's match a calculation with all the electrons."}, "notes": ["Sites are numbered by element in the order of the structure's list, and are given only where an element's atoms differ by 0.05 e or more.", "A Bader charge is not an oxidation state: in a salt it's usually smaller, and in an alloy it also counts how the atoms share the space.", "Our own script averages the atoms' charges, and gives any maximum of the density on a bond between two like atoms of a non-metal or metalloid to those atoms.", "Electrons between the atoms, as in an electride, count as an atom's unless the density has a maximum there."], "values": {"mean_charges_e": {"Ga": -0.49, "Al": 0.39}, "charges_of_unlike_sites_e": {"Al1": 0.59, "Al2": 0.39, "Al3": 0.3}, "mean_basin_volumes_Å3": {"Ga": 19.6, "Al": 14.8}}, "structure": {"cell": {"a": 8.683, "b": 12.533, "c": 2.8}, "sites": [["Ga", "8p", 0.1684, 0.3435, 0], ["Al", "2c", 0.5, 0, 0.5], ["Al", "4h", 0.1643, 0, 0.5], ["Al", "4i", 0, 0.1588, 0]], "relaxed_in": "r²SCAN", "starting_structure": "a calculated one from the Alexandria database"}, "ground_state": {"method": "r²SCAN", "program": "our DFT code", "energy_above_hull_meV_per_atom": 74, "magnetic_order": "none"}, "notes_on_the_results": {"notes": ["The remaining notes are on the crystal's structure and ground state.", "The crystal's relaxation began in space group C2/m with 9 atoms in the primitive cell, and ended within 0.03 Å of the higher symmetry of space group Cmmm."]}, "run_times": {"this_property": ["Our DFT code, r²SCAN single point with Bader charges (9 atoms, 576 k-points): 9 s on 16 vCPUs (AMD EPYC)."]}}